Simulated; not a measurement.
{"formula": "Y4PS", "space_group": "C2/m", "property": "relaxed structure and formation energy", "method": {"name": "r²SCAN+rVV10", "program": "dft", "known_error": "On layered crystals in our tests, it missed measured formation enthalpies by 0.08 eV per atom and volumes by 1.9% on average. Its competing phases and elements may have used any of our builds. Put on one zero, their energies agreed within 0.13 meV per atom in nine of ten, but about one magnetic run in fifty ended in another state."}, "notes": ["A learned potential took the relaxation's first steps, and DFT finished it. No distortion of lower symmetry was looked for, except any that an order of spins or orbitals brings, so the crystal may be unstable against one.", "The hull is built from a list of measured and predicted phases of these elements, in the same method. Most of those were relaxed by a learned potential and then loosely by DFT, which in a few left the potential's cell as it was.", "In our tests the cohesive energies of 22 transition metals missed by 0.4 eV per atom on average, and a compound carries its elements' errors in proportion.", "The states at the Fermi level are averaged over about 0.1 eV.", "A label such as Y1 counts that element's sites, in the structure's order.", "Our list of phases has no other structure of this formula, so none was compared."], "caution": "Some of these results are doubtful; see the notes after them.", "values": {"formation_energy_eV_per_atom": -1.379, "energy_above_hull_meV_per_atom": 67, "cohesive_energy_eV_per_atom": 5.38, "band_gap_eV": 0.0, "states_at_fermi_level_per_eV_per_atom": 0.58, "unenhanced_sommerfeld_coefficient_mJ_per_K2_per_mol_of_atoms": 1.37, "density_g_per_cm3": 4.34, "volume_Å3_per_atom": 26.68, "magnetic_order": "antiferromagnetic", "kind_of_order_is_decided_in_this_method": true, "net_moment_μB_per_formula_unit": 0.0, "dimensions_of_bonding": 2, "is_polar": false, "nearest_neighbours_Å": {"Y–P": 2.73, "Y–S": 2.75}, "neighbours": {"Y1": "1 P at 2.73 Å and 2 S at 2.75 Å [YPS₂, with angles of 89°]", "Y2": "2 P at 2.74 Å and 1 S at 2.75 Å [YP₂S, with angles of 89°]", "P": "6 Y (2 at 2.73 and 4 at 2.74 Å) [PY₆ octahedron]", "S": "6 Y at 2.75 Å [SY₆ octahedron]"}, "shortest_distances_of_other_pairs_Å": {"Y–Y": 3.76}, "lowest_mixture_of_other_formulas": [{"formula": "Y2PS", "space_group": "R-3m", "share_of_atoms": 0.667, "formation_energy_eV_per_atom": -2.169, "structure_is_from": "the Materials Project"}, {"formula": "Y", "share_of_atoms": 0.333}], "energy_above_that_mixture_meV_per_atom": 67}, "structure": {"cell": {"a": 14.178, "b": 3.846, "c": 6.653, "beta": 118.02}, "sites": [["Y", "4i", 0.1286, 0, 0.4603], ["Y", "4i", 0.3711, 0, 0.0359], ["P", "2a", 0, 0, 0], ["S", "2d", 0, 0.5, 0.5]], "relaxed_in": "r²SCAN+rVV10", "before_relaxation": {"source": "a calculated one from the Alexandria database", "space_group": "C2/m", "cell": {"a": 14.244, "b": 3.866, "c": 6.679, "beta": 117.77}, "sites": [["Y", "4i", 0.1272, 0, 0.4583], ["Y", "4i", 0.3722, 0, 0.0376], ["P", "2a", 0, 0, 0], ["S", "2d", 0, 0.5, 0.5]]}}, "notes_on_the_results": {"notes": ["Through its 1 P and 2 S, Y1 shares edges with 3 Y, and corners with 9 Y (Y–P/S–Y 89 to 180°). Through its 2 P and 1 S, Y2 shares edges with 3 Y, and corners with 9 Y (Y–P/S–Y 89 to 180°).", "The strongest bonds, judged by their lengths, form layers, and the shortest contact between those is Y–Y at 3.76 Å.", "The formation energy is relative to hcp Y (ferromagnetic in r²SCAN+rVV10, unlike the real metal; the moments lower that metal by about 40 meV per Y atom), black P (measured enthalpies usually start from red P or else from white P, which lies higher) and orthorhombic S₈.", "Only some starts reach its moments, and DFT often gives such a metal moments that the real one lacks, so this one's may not be real."]}, "run_times": {"relaxation_and_ground_state": ["The learned potential PET-MAD, first guess at the structure, which DFT may not use (6 atoms): 11 s on 4 vCPUs (Intel Xeon).", "r²SCAN+rVV10 single point, 5 runs (6 atoms): from 4 s (192 k-points, light settings) to 15 s (192 k-points, spin-polarised, light settings) on 4 vCPUs (AMD EPYC), summing to 55 s.", "r²SCAN+rVV10 single point, 16 runs: from 9 s (6 atoms, 540 k-points) to 22 s (6 atoms, 540 k-points, spin-polarised) on 16 vCPUs, summing to 3.9 min.", "r²SCAN+rVV10 relaxation, 3 runs (6 atoms, 240 k-points): from 10 s (6 steps) to 34 s (spin-polarised, 7 steps) on 16 vCPUs, summing to 61 s.", "r²SCAN+rVV10 single point with band energies (6 atoms, 540 k-points, bands at 372 k-points, spin-polarised): 33 s on 16 vCPUs (AMD EPYC).", "Together these used 92 vCPU-minutes."]}}